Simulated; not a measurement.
{"film": "amorphous In₂O₃", "defect": "an oxygen vacancy", "method": "Plane-wave PAW DFT in VASP 6.6.1, with the potentials In_d, Ga_d_GW, Zn, O and H, at 450 eV, in a periodic amorphous cell of about 72 metal atoms, made self-consistent at the one k-point (¼, ¼, ¼). Each run begins with a rough one in PBEsol, which in a charged cell gives a BRMIX warning, as it starts from neutral atoms. Every run is a single point at a structure that r²SCAN relaxed in our DFT code, in a cell that a learned potential had quenched. A defect's structure is a minimum from a search about one site. It needn't be the lowest there, nor its charge the stable one. The cell has one defect for about 100 O, and a uniform background cancels any charge. Its O are matched to the perfect film's by the least movement, which also names any vacant site, and a distance from the defect is from the nearest of that site and its H. r²SCAN and LAK are meta-GGAs, and HSE06 is a screened hybrid. A shift is a core electron's binding energy, as XPS sees it, less its element's mean in the perfect cell. An initial-state shift has no hole, and is that of the depth of r²SCAN's 1s level, for the metals too. A shift with the hole comes from the cost in total energy of taking an electron from one atom's O 1s, In 3d, Ga 2p or Zn 2p shell and out of the cell, while the valence electrons relax, without spin, and the atoms and the other core electrons are held. That cost less the 1s level's depth is set against its mean over eight O, or two atoms of that metal, drawn at random from the perfect cell, and the difference is added to the initial-state shift. A defect's cell is aligned with the perfect one on the levels of the half of the atoms that lie furthest from the defect. The atoms described are any hydroxyl's O, the nearest metal to any H on metal and, where electrons are trapped, the nearby metal or pair of metals whose spheres gain most s electrons in r²SCAN. Beside an H, those must also match the metals that hold the electrons in our DFT code. If that leaves no O or no metal, the most changed one is added, which is that within 4 Å whose 1s level the defect moves most, up or down. In, Ga and Zn count as bonded to O within 2.65, 2.35 and 2.5 Å, and to H within 2.45, 2.2 and 2.25, and H to O within 1.3.", "film's_making": "The film is modelled by 7 cubic, periodic and stoichiometric cells of 180 atoms, with no surface and no hydrogen of their own. A learned potential cooled each from a melt, at 30 K/ps from 1,900 to 700 K, at no pressure. Most compositions were cooled more slowly, but those like this one then tend to crystallise. 5 more of this film's cells were dropped for beginning to crystallise. r²SCAN relaxed the cells to zero pressure, though a cube keeps a shear stress of about 1 GPa, and aged them: it put a vacancy (neutral, and +2) or a proton at each O, or a hydride beside each metal atom, relaxed, undid that and relaxed again, and kept any form that was over 0.04 eV lower with no O–O or metal–metal bond. A wider search can still find lower ones. A sputtered or ALD film isn't made so, and its structure may differ.", "known_errors": "An initial-state shift can have the wrong sign beside a defect: in our first 450 or so defects, r²SCAN's hole added 0.4 to 1.0 eV at a hydroxyl, and took 0.3 to 1.0 eV from a metal with trapped electrons, 0.2 ± 0.1 from a hydride's metal and 0.1 ± 0.2 from an O beside a vacancy. Beside a charged defect that was alone, with no free carriers, the shifts would be roughly 0.2 eV higher for each positive charge and lower for each negative one, which can be 100% of them, and that isn't added. The few drawn atoms leave the zero of the shifts with a hole unsure by about 0.04 eV, or 8% of a shift of 0.5 eV. In five defects' cells, a cutoff of 600 eV or four k-points moved r²SCAN's shifts by at most 0.01 eV, or 2% of their mean size. Between gases, such shifts were within about 5% of those of PySCF with all electrons, though each metal had only two or three gases. No larger cell was tried, and no second code has repeated a film.", "lab_check": "Against hydroxyls' measured O 1s shifts in eight crystalline hydroxides and oxyhydroxides, r²SCAN's were 14% (0.16 eV) off on average, mostly too small, which passes our bar of 25%. LAK's and HSE06's were 12% off. In amorphous InGaZnO₄, ZnGa₂O₄ and ZnAl₂O₄, seven separations of O 1s from a metal's line, less the same in that metal's own oxide, were 92% (0.23 eV) off in r²SCAN, which misses that bar, though the sources themselves scatter by 0.1 to 0.3 eV. The shifts of metal–metal bonds in GaSe and InSe had the right sign and were 33% too small, but are too few for a test. No shift at a vacancy or a hydride was checked.", "series": "XPS shifts: oxygen vacancies in amorphous In₂O₃", "cell": {"name": "cell 7, site 129", "atoms_with_no_defect": "In72 O108", "side_Å": 13.59, "film's_density_g/cm³": 6.77}, "charge": "+2", "metals_about_the_vacant_site_in_the_perfect_film": "In4", "atoms_within_4_Å_of_the_defect_or_described_below,_by_their_numbers_in_this_cell,_xyz_in_Å": "the vacant site: 0.00 0.00 0.00; O 77: 1.48 -0.89 1.20; In 9: -0.39 -0.57 2.13; O 145: -2.04 -1.06 -1.09; In 2: 2.45 0.70 0.28; In 27: -2.39 1.02 -0.52; O 89: -2.30 0.04 1.44; In 11: -0.47 -2.52 -1.07; O 87: 1.37 2.44 0.40; O 104: -0.98 -2.50 1.01; O 148: -1.07 1.99 -1.78; O 129: 1.05 -1.60 -2.28; O 150: -1.59 2.89 0.83; O 102: -0.15 1.16 3.20; In 26: -0.24 3.54 -0.60; In 49: -3.05 -1.96 0.79; O 169: 3.57 0.20 -1.30; O 75: 1.60 1.57 -3.10; O 146: 1.39 -3.58 -0.43; In 24: -0.38 1.45 -3.60; In 4: 2.34 -2.84 1.34", "about_this_form": ["The film doesn't go back once this defect is undone, so its changes include a lasting rearrangement."], "atoms": [{"line": "O 1s of atom 77", "is": "the most changed O within 4 Å", "neighbours_(and_how_many_O_each_metal_has)": "In at 2.07 Å (4 O), In at 2.11 Å (5 O), In at 2.14 Å (5 O)", "from_the_defect_Å": 2.1, "in_the_perfect_film": "In at 2.07 Å (5 O), In at 2.14 Å (5 O), In at 2.16 Å (6 O)", "moved_from_there_Å": 0.63, "initial-state_shift_in_r²SCAN_eV": 0.56, "of_which_the_change_from_the_perfect_film_eV": 0.74, "shift_with_the_hole_eV": {"r²SCAN": 0.55, "LAK": 0.6, "HSE06": 0.58}}, {"line": "In 3d of atom 2", "is": "the most changed metal within 4 Å", "neighbours": "O at 2.00, 2.05, 2.07 and 2.19 Å; nearest metal In at 3.13 Å", "from_the_defect_Å": 2.56, "in_the_perfect_film": "O at 2.03, 2.09, 2.14, 2.17 and 2.46 Å; nearest metal In at 3.22 Å", "moved_from_there_Å": 0.4, "initial-state_shift_in_r²SCAN_eV": 0.36, "of_which_the_change_from_the_perfect_film_eV": 0.42, "shift_with_the_hole_eV": {"r²SCAN": 0.34, "LAK": 0.33, "HSE06": 0.37}}], "other_atoms_within_4_Å": {"columns": "the atom (and its neighbours), its distance from the defect in Å, its initial-state shift in r²SCAN, and the change in that from the perfect film, in eV", "rows": ["In 9 (5 O, was 6 O) 2.24 0.14 0.35", "O 145 (In4) 2.54 0.12 0.10", "In 27 (6 O) 2.65 0.19 0.40", "O 89 (In4) 2.71 0.13 0.31", "In 11 (6 O) 2.78 0.26 0.08", "O 87 (In3) 2.82 0.06 0.36", "O 104 (In4) 2.87 0.17 0.12", "O 148 (In3) 2.88 0.15 -0.07", "O 129 (In4) 2.97 -0.03 0.08", "O 150 (In4) 3.40 -0.21 -0.20", "O 102 (In3) 3.41 -0.26 -0.01", "In 26 (5 O) 3.60 0.10 -0.08", "In 49 (6 O) 3.71 0.05 0.20", "O 169 (In3) 3.80 -0.06 0.37", "O 75 (In3) 3.83 0.04 -0.18", "O 146 (In4) 3.86 0.57 -0.01", "In 24 (4 O) 3.90 0.18 -0.16", "In 4 (5 O) 3.92 -0.01 0.20"]}, "initial-state_shifts_in_r²SCAN_of_the_cell's_107_O": {"mean_change_from_the_perfect_film_of_the_12_within_4_Å_eV": 0.13, "greatest_eV": {"here": 0.76, "at_the_same_sites_in_the_perfect_film": 0.82}, "number_over_+0.8_eV": {"here": 0, "at_the_same_sites_in_the_perfect_film": 1}}, "rough_addition_to_the_shifts_beside_the_defect_if_it_were_alone,_with_no_background_or_free_carriers,_as_a_point_charge_in_the_film's_calculated_static_permittivity_eV": 0.31, "mean_seconds_for_one_hole_on_16_vCPUs,_with_the_last_two_starting_from_r²SCAN's_orbitals": {"the start in PBEsol": 229, "r²SCAN": 344, "LAK": 540, "HSE06": 2014}, "run_times": ["r²SCAN ground state, with core levels and field gradients, in VASP, 2 runs (179 to 180 atoms): 506 to 815 s each on 16 vCPUs (AMD EPYC, Intel Xeon).", "single points with a core hole in r²SCAN, then LAK, then HSE06, in VASP, 2 runs (179 atoms): 3,054 to 3,206 s each on 16 vCPUs (AMD EPYC, Intel Xeon).", "LAK ground state, with core levels and field gradients, in VASP (179 atoms): 1,112 s on 16 vCPUs (AMD EPYC).", "HSE06 ground state, with core levels and field gradients, in VASP (179 atoms): 3,335 s on 16 vCPUs (Intel Xeon)."]}